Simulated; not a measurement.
{"formula": "Y2Ni2SiC", "space_group": "Immm", "property": "relaxed structure and formation energy", "method": {"name": "r²SCAN", "program": "dft", "known_error": "On alloys and other crystals with few anions or none in our tests, it missed measured formation enthalpies by 0.05 eV per atom and volumes by 1.5% on average. Its competing phases and elements may have used any of our builds. Put on one zero, their energies agreed within 0.13 meV per atom in nine of ten, but about one magnetic run in fifty ended in another state."}, "notes": ["A learned potential took the relaxation's first steps, and DFT finished it. No distortion of lower symmetry was looked for, except any that an order of spins or orbitals brings, so the crystal may be unstable against one.", "The hull is built from a list of measured and predicted phases of these elements, in the same method. Most of those were relaxed by a learned potential and then loosely by DFT, which in a few left the potential's cell as it was.", "In our tests the cohesive energies of 22 transition metals missed by 0.4 eV per atom on average, and a compound carries its elements' errors in proportion.", "The states at the Fermi level are averaged over about 0.1 eV.", "Our list of phases has no other structure of this formula, so none was compared."], "structure": {"cell": {"a": 3.818, "b": 6.094, "c": 8.55}, "sites": [["Y", "4i", 0, 0, 0.3065], ["Ni", "4g", 0, 0.2063, 0], ["Si", "2b", 0, 0.5, 0.5], ["C", "2d", 0.5, 0, 0.5]], "relaxed_in": "r²SCAN", "before_relaxation": {"source": "a calculated one, made by putting other elements into a structure from the Materials Project or the Crystallography Open Database and relaxing it with the learned potential PET-OMat", "space_group": "Immm", "cell": {"a": 3.821, "b": 6.184, "c": 8.469}, "sites": [["Y", "4i", 0, 0, 0.3062], ["Ni", "4g", 0, 0.2079, 0], ["Si", "2b", 0, 0.5, 0.5], ["C", "2d", 0.5, 0, 0.5]]}}, "values": {"formation_energy_eV_per_atom": -0.605, "energy_above_hull_meV_per_atom": 51, "cohesive_energy_eV_per_atom": 5.58, "band_gap_eV": 0.0, "states_at_fermi_level_per_eV_per_atom": 0.76, "unenhanced_sommerfeld_coefficient_mJ_per_K2_per_mol_of_atoms": 1.79, "density_g_per_cm3": 5.6, "volume_Å3_per_atom": 16.58, "magnetic_order": "none", "dimensions_of_bonding": 3, "is_polar": false, "nearest_neighbours_Å": {"Ni–C": 1.79, "Ni–Si": 2.29, "Y–C": 2.53}, "neighbours": {"Y": "2 C at 2.53 Å (98° apart), 6 Ni (2 at 2.91 and 4 at 3.10 Å), 2 Si at 3.24 Å and 1 Y at 3.31 Å [2 more Si at 3.47 Å]", "Ni": "1 C at 1.79 Å, 2 Si at 2.29 Å, 1 Ni at 2.51 Å and 6 Y (2 at 2.91 and 4 at 3.10 Å)", "Si": "4 Ni at 2.29 Å and 4 Y at 3.24 Å [4 more Y at 3.47 Å]", "C": "2 Ni at 1.79 Å (180° apart) and 4 Y at 2.53 Å [CNi₂Y₄ octahedron, angles 82 to 98°]"}, "shortest_distances_of_other_pairs_Å": {"Si–Si": 3.82}, "lowest_mixture_of_other_formulas": [{"formula": "YNiC", "space_group": "P4_2/mmc", "share_of_atoms": 0.5, "formation_energy_eV_per_atom": -0.474, "structure_is_by_analogy": true}, {"formula": "YNiSi", "space_group": "I4_1md", "share_of_atoms": 0.5, "formation_energy_eV_per_atom": -0.839, "structure_is_by_analogy": true}], "energy_above_that_mixture_meV_per_atom": 51}, "notes_on_the_results": {"notes": ["The formation energy is relative to hcp Y (ferromagnetic in r²SCAN, unlike the real metal; the moments lower that metal by about 40 meV per Y atom), ferromagnetic fcc Ni, diamond Si and graphite.", "No lower state came from starting with parallel or opposed spins."]}, "run_times": {"relaxation_and_ground_state": ["The learned potential PET-OMat, first guess at the structure, which DFT may not use (6 atoms): 8 s on 4 vCPUs (AMD EPYC).", "r²SCAN single point, 10 runs: from 8 s (6 atoms, 320 k-points, light settings) to 29 s (12 atoms, 160 k-points, spin-polarised, light settings) on 4 vCPUs (AMD EPYC), summing to 2.6 min.", "r²SCAN single point, 2 runs (12 atoms, 180 k-points, spin-polarised, light settings): 12 to 15 s each on 16 vCPUs (AMD EPYC).", "r²SCAN relaxation (6 atoms, 360 k-points, 6 steps): 14 s on 4 vCPUs (AMD EPYC).", "r²SCAN relaxation (6 atoms, 864 k-points, 4 steps): 11 s on 16 vCPUs (AMD EPYC).", "r²SCAN single point with band energies (6 atoms, 576 k-points, bands at 356 k-points): 8 s on 16 vCPUs (AMD EPYC).", "Together these used 24 vCPU-minutes."]}}